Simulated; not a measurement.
{"material": "amorphous Al₀.₇P₀.₃O₁.₈ on GaN", "family": "amorphous insulators on GaN and silicon carbide", "design": {"channel": "GaN", "host": "Al", "guest": "P", "share": 0.3, "nitrogen": 0}, "what": "one periodic stack of amorphous Al₀.₇P₀.₃O₁.₈ and GaN(0001), with two interfaces", "formula": "Al31Ga120H18N120O88P13", "method": "Quenched from the melt with the learned potential PET-MAD, and partly relaxed in r²SCAN with the channel's inner planes held. The barriers use this stack's line-up, HSE06 edges for the channel, and dielectric-dependent PBE0 edges for the vibrating glass. The channel is two mirrored halves, whose backs are capped with hydrogen and face each other across a gap.", "check_against_measurements": {"summary": "Barriers for holes were compared with 18 photoemission values from three groups, mostly of simple oxides on GaN. A change of insulator within one group's values was 0.63 eV off, against 1.03 eV for predicting no change, but among the metal oxides alone it was hardly better than predicting no change. Barriers for electrons failed the same check (1.6 eV off, no better than no change), and oxynitrides, the interface's own dipole and the other properties are unchecked.", "properties": {"barrier for holes": {"bar": "missed, with an error in a change of 0.63 eV, where 0.5 was allowed and predicting no change gives 1.03", "least_change_taken_as_resolved": "0.65 eV"}}, "failed": {"barrier for electrons": "an error in a change of 1.63 eV, against a bar of 0.50 and 1.60 for predicting no change"}}, "caveats": ["The hybrid's gaps of these glasses can miss those of real films by about 2 eV either way. Silica's is 9.9 eV against a measured 8.9 (Afanas'ev and Stesmans, 2000), and MgO's barriers on GaN are 2.3 eV for holes and 0.1 for electrons, against a measured 1.2 and 2.8 (Supardan and colleagues, 2019)."], "caution": "Some of these results are doubtful; see the notes after them.", "against_photoemission": "This very pair wasn't compared. In the check's Al₂O₃ on GaN, the insulator's conduction edge over the channel's valence edge is 0.13 eV above the median of 3 series of measurements (whose values span 0.8 eV), and the barrier for holes is within 0.1 eV of the median of 2 series of measurements (whose values span 0.8 eV). This design may miss by another amount.", "quench_ps": 13.8, "barriers_ev": {"electrons": 3.219, "holes": 2.222}, "r2scan_gap_at_one_k_point_ev": 1.822, "largest_force_left_ev_angstrom": 0.116, "structure_from_learned_potential": {"lattice_angstrom": [[9.567, 5.524, 0.0], [-9.567, 5.524, 0.0], [0.0, 0.0, 46.169]], "sites_fractional": [["Ga", 0.0051, 0.511, 0.608], ["Ga", 0.1713, 0.8427, 0.605], ["Ga", 0.9956, 0.9944, 0.6086], ["Ga", 0.1715, 0.3368, 0.6062], ["Ga", 0.3351, 0.6744, 0.607], ["Ga", 0.3349, 0.1676, 0.6074], ["Ga", 0.5035, 0.5034, 0.6062], ["Ga", 0.6596, 0.825, 0.6112], ["Ga", 0.5088, 0.0099, 0.6087], ["Ga", 0.6755, 0.3371, 0.6074], ["Ga", 0.8356, 0.6663, 0.6084], ["Ga", 0.838, 0.168, 0.6046], ["N", 0.17, 0.6719, 0.5922], ["N", 0.3444, 0.0098, 0.5932], ["N", 0.1636, 0.1631, 0.5943], ["N", 0.3375, 0.5065, 0.5935], ["N", 0.5045, 0.8412, 0.5949], ["N", 0.5061, 0.3353, 0.5945], ["N", 0.6694, 0.6681, 0.5938], ["N", 0.8288, 0.9943, 0.5948], ["N", 0.6723, 0.1724, 0.5926], ["N", 0.8356, 0.5012, 0.5933], ["N", 0.9979, 0.8328, 0.5932], ["N", 0.006, 0.3405, 0.5946], ["Ga", 0.167, 0.6669, 0.5509], ["Ga", 0.3356, 0.0015, 0.5512], ["Ga", 0.1656, 0.1651, 0.5517], ["Ga", 0.3342, 0.5016, 0.5512], ["Ga", 0.5015, 0.835, 0.5522], ["Ga", 0.5013, 0.3335, 0.5517], ["Ga", 0.6676, 0.6676, 0.5518], ["Ga", 0.8321, 0.9976, 0.5521], ["Ga", 0.6665, 0.1673, 0.5509], ["Ga", 0.8336, 0.5003, 0.5514], ["Ga", 0.999, 0.8329, 0.5514], ["Ga", 0.0012, 0.3353, 0.5516], ["N", 0.0, 0.5, 0.5376], ["N", 0.1667, 0.8333, 0.5376], ["N", 0.0, 0.0, 0.5376], ["N", 0.1667, 0.3333, 0.5376], ["N", 0.3333, 0.6667, 0.5376], ["N", 0.3333, 0.1667, 0.5376], ["N", 0.5, 0.5, 0.5376], ["N", 0.6667, 0.8333, 0.5376], ["N", 0.5, 0.0, 0.5376], ["N", 0.6667, 0.3333, 0.5376], ["N", 0.8333, 0.6667, 0.5376], ["N", 0.8333, 0.1667, 0.5376], ["Ga", 0.0, 0.5, 0.4952], ["Ga", 0.1667, 0.8333, 0.4952], ["Ga", 0.0, 0.0, 0.4952], ["Ga", 0.1667, 0.3333, 0.4952], ["Ga", 0.3333, 0.6667, 0.4952], ["Ga", 0.3333, 0.1667, 0.4952], ["Ga", 0.5, 0.5, 0.4952], ["Ga", 0.6667, 0.8333, 0.4952], ["Ga", 0.5, 0.0, 0.4952], ["Ga", 0.6667, 0.3333, 0.4952], ["Ga", 0.8333, 0.6667, 0.4952], ["Ga", 0.8333, 0.1667, 0.4952], ["N", 0.1667, 0.6667, 0.4813], ["N", 0.3333, 1.0, 0.4813], ["N", 0.1667, 0.1667, 0.4813], ["N", 0.3333, 0.5, 0.4813], ["N", 0.5, 0.8333, 0.4813], ["N", 0.5, 0.3333, 0.4813], ["N", 0.6667, 0.6667, 0.4813], ["N", 0.8333, 1.0, 0.4813], ["N", 0.6667, 0.1667, 0.4813], ["N", 0.8333, 0.5, 0.4813], ["N", 0.0, 0.8333, 0.4813], ["N", 1.0, 0.3333, 0.4813], ["Ga", 0.1667, 0.6667, 0.439], ["Ga", 0.3333, 1.0, 0.439], ["Ga", 0.1667, 0.1667, 0.439], ["Ga", 0.3333, 0.5, 0.439], ["Ga", 0.5, 0.8333, 0.439], ["Ga", 0.5, 0.3333, 0.439], ["Ga", 0.6667, 0.6667, 0.439], ["Ga", 0.8333, 1.0, 0.439], ["Ga", 0.6667, 0.1667, 0.439], ["Ga", 0.8333, 0.5, 0.439], ["Ga", 0.0, 0.8333, 0.439], ["Ga", 1.0, 0.3333, 0.439], ["N", 0.0, 0.5, 0.4251], ["N", 0.1667, 0.8333, 0.4251], ["N", 0.0, 0.0, 0.4251], ["N", 0.1667, 0.3333, 0.4251], ["N", 0.3333, 0.6667, 0.4251], ["N", 0.3333, 0.1667, 0.4251], ["N", 0.5, 0.5, 0.4251], ["N", 0.6667, 0.8333, 0.4251], ["N", 0.5, 0.0, 0.4251], ["N", 0.6667, 0.3333, 0.4251], ["N", 0.8333, 0.6667, 0.4251], ["N", 0.8333, 0.1667, 0.4251], ["Ga", 0.0, 0.5, 0.3827], ["Ga", 0.1667, 0.8333, 0.3827], ["Ga", 0.0, 0.0, 0.3827], ["Ga", 0.1667, 0.3333, 0.3827], ["Ga", 0.3333, 0.6667, 0.3827], ["Ga", 0.3333, 0.1667, 0.3827], ["Ga", 0.5, 0.5, 0.3827], ["Ga", 0.6667, 0.8333, 0.3827], ["Ga", 0.5, 0.0, 0.3827], ["Ga", 0.6667, 0.3333, 0.3827], ["Ga", 0.8333, 0.6667, 0.3827], ["Ga", 0.8333, 0.1667, 0.3827], ["N", 0.1667, 0.6667, 0.3688], ["N", 0.3333, 1.0, 0.3688], ["N", 0.1667, 0.1667, 0.3688], ["N", 0.3333, 0.5, 0.3688], ["N", 0.5, 0.8333, 0.3688], ["N", 0.5, 0.3333, 0.3688], ["N", 0.6667, 0.6667, 0.3688], ["N", 0.8333, 1.0, 0.3688], ["N", 0.6667, 0.1667, 0.3688], ["N", 0.8333, 0.5, 0.3688], ["N", 0.0, 0.8333, 0.3688], ["N", 1.0, 0.3333, 0.3688], ["H", 0.3333, 1.0, 0.3467], ["H", 0.1667, 0.1667, 0.3467], ["H", 0.3333, 0.5, 0.3467], ["H", 0.5, 0.8333, 0.3467], ["H", 0.6667, 0.6667, 0.3467], ["H", 0.6667, 0.1667, 0.3467], ["H", 0.8333, 0.5, 0.3467], ["H", 0.0, 0.8333, 0.3467], ["H", 1.0, 0.3333, 0.3467], ["Ga", 0.0106, 0.5074, 0.9993], ["Ga", 0.1788, 0.8314, 0.9997], ["Ga", 0.0076, 0.0023, 0.0011], ["Ga", 0.1675, 0.3437, 0.0003], ["Ga", 0.3121, 0.6619, 0.997], ["Ga", 0.3344, 0.1721, 0.0027], ["Ga", 0.5058, 0.504, 0.0013], ["Ga", 0.6627, 0.8314, 0.0026], ["Ga", 0.4996, 0.9974, 0.998], ["Ga", 0.6713, 0.3332, 0.9996], ["Ga", 0.8407, 0.6704, 0.999], ["Ga", 0.8399, 0.1731, 0.9993], ["N", 0.1642, 0.6675, 0.0171], ["N", 0.3389, 0.0064, 0.0135], ["N", 0.1676, 0.1731, 0.0154], ["N", 0.3398, 0.5064, 0.0126], ["N", 0.4932, 0.828, 0.0125], ["N", 0.5058, 0.3373, 0.0135], ["N", 0.6718, 0.6698, 0.0149], ["N", 0.8347, 0.0, 0.0116], ["N", 0.6683, 0.165, 0.0133], ["N", 0.8341, 0.5005, 0.0132], ["N", 0.0084, 0.8349, 0.0126], ["N", 0.998, 0.3332, 0.0153], ["Ga", 0.1664, 0.6662, 0.0575], ["Ga", 0.3342, 0.0002, 0.056], ["Ga", 0.1667, 0.168, 0.0568], ["Ga", 0.3339, 0.5014, 0.0556], ["Ga", 0.4974, 0.8321, 0.0555], ["Ga", 0.5016, 0.3341, 0.0563], ["Ga", 0.6677, 0.6668, 0.0568], ["Ga", 0.834, 0.0011, 0.0558], ["Ga", 0.667, 0.1664, 0.0556], ["Ga", 0.8339, 0.5001, 0.0556], ["Ga", 0.0014, 0.8327, 0.0556], ["Ga", 0.9997, 0.3336, 0.0566], ["N", 0.0, 0.5, 0.0701], ["N", 0.1667, 0.8333, 0.0701], ["N", 0.0, 0.0, 0.0701], ["N", 0.1667, 0.3333, 0.0701], ["N", 0.3333, 0.6667, 0.0701], ["N", 0.3333, 0.1667, 0.0701], ["N", 0.5, 0.5, 0.0701], ["N", 0.6667, 0.8333, 0.0701], ["N", 0.5, 0.0, 0.0701], ["N", 0.6667, 0.3333, 0.0701], ["N", 0.8333, 0.6667, 0.0701], ["N", 0.8333, 0.1667, 0.0701], ["Ga", 0.0, 0.5, 0.1125], ["Ga", 0.1667, 0.8333, 0.1125], ["Ga", 0.0, 0.0, 0.1125], ["Ga", 0.1667, 0.3333, 0.1125], ["Ga", 0.3333, 0.6667, 0.1125], ["Ga", 0.3333, 0.1667, 0.1125], ["Ga", 0.5, 0.5, 0.1125], ["Ga", 0.6667, 0.8333, 0.1125], ["Ga", 0.5, 0.0, 0.1125], ["Ga", 0.6667, 0.3333, 0.1125], ["Ga", 0.8333, 0.6667, 0.1125], ["Ga", 0.8333, 0.1667, 0.1125], ["N", 0.1667, 0.6667, 0.1264], ["N", 0.3333, 1.0, 0.1264], ["N", 0.1667, 0.1667, 0.1264], ["N", 0.3333, 0.5, 0.1264], ["N", 0.5, 0.8333, 0.1264], ["N", 0.5, 0.3333, 0.1264], ["N", 0.6667, 0.6667, 0.1264], ["N", 0.8333, 1.0, 0.1264], ["N", 0.6667, 0.1667, 0.1264], ["N", 0.8333, 0.5, 0.1264], ["N", 0.0, 0.8333, 0.1264], ["N", 1.0, 0.3333, 0.1264], ["Ga", 0.1667, 0.6667, 0.1688], ["Ga", 0.3333, 1.0, 0.1688], ["Ga", 0.1667, 0.1667, 0.1688], ["Ga", 0.3333, 0.5, 0.1688], ["Ga", 0.5, 0.8333, 0.1688], ["Ga", 0.5, 0.3333, 0.1688], ["Ga", 0.6667, 0.6667, 0.1688], ["Ga", 0.8333, 1.0, 0.1688], ["Ga", 0.6667, 0.1667, 0.1688], ["Ga", 0.8333, 0.5, 0.1688], ["Ga", 0.0, 0.8333, 0.1688], ["Ga", 1.0, 0.3333, 0.1688], ["N", 0.0, 0.5, 0.1826], ["N", 0.1667, 0.8333, 0.1826], ["N", 0.0, 0.0, 0.1826], ["N", 0.1667, 0.3333, 0.1826], ["N", 0.3333, 0.6667, 0.1826], ["N", 0.3333, 0.1667, 0.1826], ["N", 0.5, 0.5, 0.1826], ["N", 0.6667, 0.8333, 0.1826], ["N", 0.5, 0.0, 0.1826], ["N", 0.6667, 0.3333, 0.1826], ["N", 0.8333, 0.6667, 0.1826], ["N", 0.8333, 0.1667, 0.1826], ["Ga", 0.0, 0.5, 0.225], ["Ga", 0.1667, 0.8333, 0.225], ["Ga", 0.0, 0.0, 0.225], ["Ga", 0.1667, 0.3333, 0.225], ["Ga", 0.3333, 0.6667, 0.225], ["Ga", 0.3333, 0.1667, 0.225], ["Ga", 0.5, 0.5, 0.225], ["Ga", 0.6667, 0.8333, 0.225], ["Ga", 0.5, 0.0, 0.225], ["Ga", 0.6667, 0.3333, 0.225], ["Ga", 0.8333, 0.6667, 0.225], ["Ga", 0.8333, 0.1667, 0.225], ["N", 0.1667, 0.6667, 0.2389], ["N", 0.3333, 1.0, 0.2389], ["N", 0.1667, 0.1667, 0.2389], ["N", 0.3333, 0.5, 0.2389], ["N", 0.5, 0.8333, 0.2389], ["N", 0.5, 0.3333, 0.2389], ["N", 0.6667, 0.6667, 0.2389], ["N", 0.8333, 1.0, 0.2389], ["N", 0.6667, 0.1667, 0.2389], ["N", 0.8333, 0.5, 0.2389], ["N", 0.0, 0.8333, 0.2389], ["N", 1.0, 0.3333, 0.2389], ["H", 0.3333, 1.0, 0.261], ["H", 0.1667, 0.1667, 0.261], ["H", 0.3333, 0.5, 0.261], ["H", 0.5, 0.8333, 0.261], ["H", 0.6667, 0.6667, 0.261], ["H", 0.6667, 0.1667, 0.261], ["H", 0.8333, 0.5, 0.261], ["H", 0.0, 0.8333, 0.261], ["H", 1.0, 0.3333, 0.261], ["O", 0.337, 0.3419, 0.69], ["O", 0.4396, 0.3254, 0.8192], ["O", 0.4781, 0.469, 0.6471], ["O", 0.6166, 0.7916, 0.9582], ["Al", 0.5688, 0.8954, 0.9352], ["O", 0.7948, 0.6234, 0.6469], ["O", 0.3183, 0.187, 0.9628], ["O", 0.3026, 0.773, 0.8511], ["O", 0.6984, 0.541, 0.7962], ["O", 0.282, 0.3344, 0.8744], ["O", 0.5729, 0.0213, 0.9601], ["P", 0.081, 0.974, 0.7706], ["Al", 0.5385, 0.9007, 0.7288], ["O", 0.648, 0.6763, 0.9154], ["Al", 0.836, 0.1131, 0.7128], ["O", 0.1901, 0.8703, 0.6429], ["Al", 0.7132, 0.1707, 0.9409], ["P", 0.7128, 0.1807, 0.6596], ["O", 0.4472, 0.5657, 0.7933], ["Al", 0.0557, 0.3643, 0.9443], ["O", 0.747, 0.6865, 0.7496], ["Al", 0.1734, 0.7217, 0.6578], ["O", 0.6471, 0.2673, 0.8478], ["O", 0.7176, 0.448, 0.7491], ["Al", 0.7357, 0.0022, 0.8798], ["O", 0.9449, 0.0776, 0.6911], ["O", 0.7252, 0.1977, 0.8032], ["O", 0.1663, 0.6454, 0.7474], ["O", 0.3271, 0.5735, 0.8798], ["O", 0.9245, 0.6285, 0.7739], ["O", 0.5391, 0.6444, 0.6979], ["O", 0.0124, 0.2795, 0.7944], ["O", 0.5685, 0.0711, 0.6479], ["O", 0.5599, 0.5275, 0.8542], ["O", 0.6843, 0.2486, 0.9093], ["O", 0.1454, 0.3849, 0.911], ["O", 0.1862, 0.7796, 0.8039], ["Al", 0.5811, 0.2574, 0.8821], ["P", 0.9362, 0.905, 0.8683], ["O", 0.4107, 0.8006, 0.9161], ["O", 0.8417, 0.7436, 0.8708], ["Al", 0.5392, 0.7564, 0.7889], ["O", 0.7619, 0.9849, 0.7878], ["O", 0.4407, 0.1853, 0.7647], ["Al", 0.5743, 0.557, 0.8159], ["O", 0.7776, 0.1391, 0.8538], ["O", 0.5867, 0.8502, 0.8702], ["O", 0.4714, 0.4572, 0.7371], ["O", 0.2119, 0.3409, 0.6454], ["Al", 0.2459, 0.0647, 0.8943], ["P", 0.9877, 0.5962, 0.9349], ["O", 0.1497, 0.4948, 0.9722], ["O", 0.1829, 0.1498, 0.9174], ["O", 0.1108, 0.8726, 0.7506], ["O", 0.8776, 0.2216, 0.9589], ["P", 0.6534, 0.6744, 0.9483], ["Al", 0.3626, 0.4509, 0.7656], ["Al", 0.3543, 0.4845, 0.7114], ["Al", 0.6807, 0.6048, 0.8835], ["Al", 0.3425, 0.206, 0.792], ["Al", 0.8345, 0.1613, 0.7811], ["Al", 0.6731, 0.763, 0.7258], ["O", 0.5981, 0.747, 0.6482], ["O", 0.9436, 0.8767, 0.7848], ["O", 0.2923, 0.8157, 0.9693], ["Al", 0.5993, 0.4199, 0.7214], ["O", 0.8034, 0.8079, 0.691], ["O", 0.8982, 0.3873, 0.8336], ["O", 0.2221, 0.4149, 0.7409], ["O", 0.6941, 0.515, 0.6912], ["O", 0.8791, 0.9768, 0.8879], ["Al", 0.4408, 0.7185, 0.675], ["O", 0.2772, 0.5755, 0.6955], ["O", 0.3132, 0.9867, 0.9152], ["O", 0.7307, 0.3306, 0.6509], ["O", 0.9273, 0.9514, 0.8376], ["O", 0.3191, 0.7002, 0.6461], ["Al", 0.8242, 0.894, 0.8068], ["Al", 0.0961, 0.2584, 0.7605], ["Al", 0.6669, 0.6425, 0.6697], ["O", 0.2537, 0.2909, 0.7812], ["O", 0.9419, 0.944, 0.6473], ["O", 0.7376, 0.172, 0.6917], ["Al", 0.2813, 0.8361, 0.9313], ["O", 0.3314, 0.0282, 0.7207], ["P", 0.2121, 0.4205, 0.8814], ["O", 0.0727, 0.0826, 0.7517], ["O", 0.4203, 0.7983, 0.8039], ["O", 0.0562, 0.0127, 0.9617], ["O", 0.1995, 0.5696, 0.8151], ["P", 0.2774, 0.7303, 0.819], ["O", 0.7954, 0.719, 0.9617], ["O", 0.1161, 0.7037, 0.9189], ["O", 0.1961, 0.0357, 0.7935], ["O", 0.064, 0.9402, 0.6932], ["O", 0.6852, 0.3209, 0.9595], ["O", 0.6622, 0.7476, 0.813], ["P", 0.3386, 0.3348, 0.6574], ["O", 0.7041, 0.0315, 0.9161], ["P", 0.7625, 0.2461, 0.8347], ["O", 0.9608, 0.4472, 0.9303], ["Al", 0.1271, 0.586, 0.712], ["O", 0.1664, 0.7513, 0.695], ["Al", 0.42, 0.3438, 0.8557], ["O", 0.089, 0.9517, 0.8751], ["O", 0.4682, 0.8594, 0.6954], ["Al", 0.0595, 0.4032, 0.8232], ["P", 0.9397, 0.9442, 0.6805], ["O", 0.9523, 0.4971, 0.6992], ["O", 0.9936, 0.63, 0.9675], ["O", 0.8308, 0.1698, 0.6444], ["O", 0.34, 0.2039, 0.6471], ["Al", 0.4124, 0.756, 0.8778], ["Al", 0.8483, 0.5111, 0.6716], ["O", 0.403, 0.1916, 0.8745], ["P", 0.7735, 0.5797, 0.7671], ["O", 0.1446, 0.2698, 0.9599], ["Al", 0.1026, 0.7185, 0.77], ["O", 0.1005, 0.3786, 0.8583], ["O", 0.5416, 0.0466, 0.7449], ["O", 0.7165, 0.9439, 0.7237], ["O", 0.011, 0.5706, 0.6457], ["O", 0.9147, 0.2052, 0.7452], ["O", 0.5311, 0.7589, 0.7507], ["O", 0.624, 0.4292, 0.8965], ["Al", 0.1705, 0.894, 0.7115], ["O", 0.5463, 0.2446, 0.7154], ["Al", 0.7168, 0.4088, 0.9263], ["O", 0.8527, 0.5834, 0.9221], ["P", 0.176, 0.1513, 0.9499], ["P", 0.4651, 0.1263, 0.7367], ["O", 0.54, 0.5327, 0.9602]]}, "structure_after_r2scan": {"lattice_angstrom": [[9.567, 5.524, 0.0], [-9.567, 5.524, 0.0], [0.0, 0.0, 46.169]], "sites_fractional": [["Ga", 0.0024, 0.5087, 0.6082], ["Ga", 0.1691, 0.8403, 0.6057], ["Ga", 0.9926, 0.991, 0.6091], ["Ga", 0.1691, 0.3339, 0.6065], ["Ga", 0.3324, 0.6715, 0.6075], ["Ga", 0.3323, 0.1651, 0.6076], ["Ga", 0.5009, 0.5006, 0.6067], ["Ga", 0.6566, 0.8217, 0.6118], ["Ga", 0.5067, 0.0072, 0.6086], ["Ga", 0.6728, 0.3346, 0.6077], ["Ga", 0.8328, 0.6635, 0.6089], ["Ga", 0.8358, 0.1656, 0.605], ["N", 0.1679, 0.6699, 0.5925], ["N", 0.342, 0.0074, 0.5935], ["N", 0.1608, 0.16, 0.5945], ["N", 0.3353, 0.504, 0.5937], ["N", 0.5021, 0.8381, 0.5951], ["N", 0.5034, 0.333, 0.5946], ["N", 0.6667, 0.6652, 0.5941], ["N", 0.8265, 0.9917, 0.5951], ["N", 0.6707, 0.1705, 0.5927], ["N", 0.8332, 0.4989, 0.5935], ["N", 0.9958, 0.8303, 0.5936], ["N", 0.0039, 0.3384, 0.5948], ["Ga", 0.1669, 0.6668, 0.5512], ["Ga", 0.3356, 0.0015, 0.5515], ["Ga", 0.1654, 0.1649, 0.5518], ["Ga", 0.3341, 0.5015, 0.5515], ["Ga", 0.5013, 0.8348, 0.5524], ["Ga", 0.5012, 0.3334, 0.5518], ["Ga", 0.6675, 0.6675, 0.552], ["Ga", 0.8319, 0.9973, 0.5524], ["Ga", 0.6663, 0.1672, 0.551], ["Ga", 0.8334, 0.5002, 0.5516], ["Ga", 0.9988, 0.8327, 0.5517], ["Ga", 0.0011, 0.3353, 0.5518], ["N", 0.0, 0.5, 0.5376], ["N", 0.1667, 0.8333, 0.5376], ["N", 0.0, 0.0, 0.5376], ["N", 0.1667, 0.3333, 0.5376], ["N", 0.3333, 0.6667, 0.5376], ["N", 0.3333, 0.1667, 0.5376], ["N", 0.5, 0.5, 0.5376], ["N", 0.6667, 0.8333, 0.5376], ["N", 0.5, 0.0, 0.5376], ["N", 0.6667, 0.3333, 0.5376], ["N", 0.8333, 0.6667, 0.5376], ["N", 0.8333, 0.1667, 0.5376], ["Ga", 0.0, 0.5, 0.4952], ["Ga", 0.1667, 0.8333, 0.4952], ["Ga", 0.0, 0.0, 0.4952], ["Ga", 0.1667, 0.3333, 0.4952], ["Ga", 0.3333, 0.6667, 0.4952], ["Ga", 0.3333, 0.1667, 0.4952], ["Ga", 0.5, 0.5, 0.4952], ["Ga", 0.6667, 0.8333, 0.4952], ["Ga", 0.5, 0.0, 0.4952], ["Ga", 0.6667, 0.3333, 0.4952], ["Ga", 0.8333, 0.6667, 0.4952], ["Ga", 0.8333, 0.1667, 0.4952], ["N", 0.1667, 0.6667, 0.4813], ["N", 0.3333, 1.0, 0.4813], ["N", 0.1667, 0.1667, 0.4813], ["N", 0.3333, 0.5, 0.4813], ["N", 0.5, 0.8333, 0.4813], ["N", 0.5, 0.3333, 0.4813], ["N", 0.6667, 0.6667, 0.4813], ["N", 0.8333, 1.0, 0.4813], ["N", 0.6667, 0.1667, 0.4813], ["N", 0.8333, 0.5, 0.4813], ["N", 0.0, 0.8333, 0.4813], ["N", 1.0, 0.3333, 0.4813], ["Ga", 0.1667, 0.6667, 0.439], ["Ga", 0.3333, 1.0, 0.439], ["Ga", 0.1667, 0.1667, 0.439], ["Ga", 0.3333, 0.5, 0.439], ["Ga", 0.5, 0.8333, 0.439], ["Ga", 0.5, 0.3333, 0.439], ["Ga", 0.6667, 0.6667, 0.439], ["Ga", 0.8333, 1.0, 0.439], ["Ga", 0.6667, 0.1667, 0.439], ["Ga", 0.8333, 0.5, 0.439], ["Ga", 0.0, 0.8333, 0.439], ["Ga", 1.0, 0.3333, 0.439], ["N", 0.0, 0.5, 0.4251], ["N", 0.1667, 0.8333, 0.4251], ["N", 0.0, 0.0, 0.4251], ["N", 0.1667, 0.3333, 0.4251], ["N", 0.3333, 0.6667, 0.4251], ["N", 0.3333, 0.1667, 0.4251], ["N", 0.5, 0.5, 0.4251], ["N", 0.6667, 0.8333, 0.4251], ["N", 0.5, 0.0, 0.4251], ["N", 0.6667, 0.3333, 0.4251], ["N", 0.8333, 0.6667, 0.4251], ["N", 0.8333, 0.1667, 0.4251], ["Ga", 0.0, 0.5, 0.3827], ["Ga", 0.1667, 0.8333, 0.3827], ["Ga", 0.0, 0.0, 0.3827], ["Ga", 0.1667, 0.3333, 0.3827], ["Ga", 0.3333, 0.6667, 0.3827], ["Ga", 0.3333, 0.1667, 0.3827], ["Ga", 0.5, 0.5, 0.3827], ["Ga", 0.6667, 0.8333, 0.3827], ["Ga", 0.5, 0.0, 0.3827], ["Ga", 0.6667, 0.3333, 0.3827], ["Ga", 0.8333, 0.6667, 0.3827], ["Ga", 0.8333, 0.1667, 0.3827], ["N", 0.1667, 0.6667, 0.3688], ["N", 0.3333, 1.0, 0.3688], ["N", 0.1667, 0.1667, 0.3688], ["N", 0.3333, 0.5, 0.3688], ["N", 0.5, 0.8333, 0.3688], ["N", 0.5, 0.3333, 0.3688], ["N", 0.6667, 0.6667, 0.3688], ["N", 0.8333, 1.0, 0.3688], ["N", 0.6667, 0.1667, 0.3688], ["N", 0.8333, 0.5, 0.3688], ["N", 0.0, 0.8333, 0.3688], ["N", 1.0, 0.3333, 0.3688], ["H", 0.3333, 1.0, 0.3467], ["H", 0.1667, 0.1667, 0.3467], ["H", 0.3333, 0.5, 0.3467], ["H", 0.5, 0.8333, 0.3467], ["H", 0.6667, 0.6667, 0.3467], ["H", 0.6667, 0.1667, 0.3467], ["H", 0.8333, 0.5, 0.3467], ["H", 0.0, 0.8333, 0.3467], ["H", 1.0, 0.3333, 0.3467], ["Ga", 0.0082, 0.5064, 0.9991], ["Ga", 0.1757, 0.8286, 0.9994], ["Ga", 0.0049, 1.0, 0.001], ["Ga", 0.1646, 0.3414, 0.0001], ["Ga", 0.3099, 0.6595, 0.9968], ["Ga", 0.3318, 0.1697, 0.0023], ["Ga", 0.5034, 0.5019, 0.0014], ["Ga", 0.6602, 0.8292, 0.0023], ["Ga", 0.497, 0.9947, 0.9979], ["Ga", 0.6687, 0.3306, 0.9994], ["Ga", 0.8384, 0.6684, 0.9988], ["Ga", 0.8373, 0.1715, 0.9993], ["N", 0.1626, 0.6657, 0.017], ["N", 0.3362, 0.0041, 0.0133], ["N", 0.1653, 0.1711, 0.0153], ["N", 0.337, 0.5037, 0.0126], ["N", 0.4912, 0.8258, 0.0125], ["N", 0.5032, 0.3348, 0.0133], ["N", 0.6698, 0.6683, 0.0149], ["N", 0.8322, 0.9981, 0.0116], ["N", 0.6658, 0.1628, 0.0133], ["N", 0.8315, 0.4985, 0.0131], ["N", 0.0059, 0.8328, 0.0126], ["N", 0.996, 0.3321, 0.0153], ["Ga", 0.1663, 0.6661, 0.0574], ["Ga", 0.3341, 0.0001, 0.0558], ["Ga", 0.1666, 0.1679, 0.0567], ["Ga", 0.3337, 0.5013, 0.0556], ["Ga", 0.4972, 0.832, 0.0554], ["Ga", 0.5014, 0.3339, 0.0561], ["Ga", 0.6676, 0.6667, 0.0567], ["Ga", 0.8339, 0.001, 0.0557], ["Ga", 0.6668, 0.1663, 0.0556], ["Ga", 0.8337, 0.4999, 0.0555], ["Ga", 0.0013, 0.8325, 0.0556], ["Ga", 0.9996, 0.3336, 0.0566], ["N", 0.0, 0.5, 0.0701], ["N", 0.1667, 0.8333, 0.0701], ["N", 0.0, 0.0, 0.0701], ["N", 0.1667, 0.3333, 0.0701], ["N", 0.3333, 0.6667, 0.0701], ["N", 0.3333, 0.1667, 0.0701], ["N", 0.5, 0.5, 0.0701], ["N", 0.6667, 0.8333, 0.0701], ["N", 0.5, 0.0, 0.0701], ["N", 0.6667, 0.3333, 0.0701], ["N", 0.8333, 0.6667, 0.0701], ["N", 0.8333, 0.1667, 0.0701], ["Ga", 0.0, 0.5, 0.1125], ["Ga", 0.1667, 0.8333, 0.1125], ["Ga", 0.0, 0.0, 0.1125], ["Ga", 0.1667, 0.3333, 0.1125], ["Ga", 0.3333, 0.6667, 0.1125], ["Ga", 0.3333, 0.1667, 0.1125], ["Ga", 0.5, 0.5, 0.1125], ["Ga", 0.6667, 0.8333, 0.1125], ["Ga", 0.5, 0.0, 0.1125], ["Ga", 0.6667, 0.3333, 0.1125], ["Ga", 0.8333, 0.6667, 0.1125], ["Ga", 0.8333, 0.1667, 0.1125], ["N", 0.1667, 0.6667, 0.1264], ["N", 0.3333, 1.0, 0.1264], ["N", 0.1667, 0.1667, 0.1264], ["N", 0.3333, 0.5, 0.1264], ["N", 0.5, 0.8333, 0.1264], ["N", 0.5, 0.3333, 0.1264], ["N", 0.6667, 0.6667, 0.1264], ["N", 0.8333, 1.0, 0.1264], ["N", 0.6667, 0.1667, 0.1264], ["N", 0.8333, 0.5, 0.1264], ["N", 0.0, 0.8333, 0.1264], ["N", 1.0, 0.3333, 0.1264], ["Ga", 0.1667, 0.6667, 0.1688], ["Ga", 0.3333, 1.0, 0.1688], ["Ga", 0.1667, 0.1667, 0.1688], ["Ga", 0.3333, 0.5, 0.1688], ["Ga", 0.5, 0.8333, 0.1688], ["Ga", 0.5, 0.3333, 0.1688], ["Ga", 0.6667, 0.6667, 0.1688], ["Ga", 0.8333, 1.0, 0.1688], ["Ga", 0.6667, 0.1667, 0.1688], ["Ga", 0.8333, 0.5, 0.1688], ["Ga", 0.0, 0.8333, 0.1688], ["Ga", 1.0, 0.3333, 0.1688], ["N", 0.0, 0.5, 0.1826], ["N", 0.1667, 0.8333, 0.1826], ["N", 0.0, 0.0, 0.1826], ["N", 0.1667, 0.3333, 0.1826], ["N", 0.3333, 0.6667, 0.1826], ["N", 0.3333, 0.1667, 0.1826], ["N", 0.5, 0.5, 0.1826], ["N", 0.6667, 0.8333, 0.1826], ["N", 0.5, 0.0, 0.1826], ["N", 0.6667, 0.3333, 0.1826], ["N", 0.8333, 0.6667, 0.1826], ["N", 0.8333, 0.1667, 0.1826], ["Ga", 0.0, 0.5, 0.225], ["Ga", 0.1667, 0.8333, 0.225], ["Ga", 0.0, 0.0, 0.225], ["Ga", 0.1667, 0.3333, 0.225], ["Ga", 0.3333, 0.6667, 0.225], ["Ga", 0.3333, 0.1667, 0.225], ["Ga", 0.5, 0.5, 0.225], ["Ga", 0.6667, 0.8333, 0.225], ["Ga", 0.5, 0.0, 0.225], ["Ga", 0.6667, 0.3333, 0.225], ["Ga", 0.8333, 0.6667, 0.225], ["Ga", 0.8333, 0.1667, 0.225], ["N", 0.1667, 0.6667, 0.2389], ["N", 0.3333, 1.0, 0.2389], ["N", 0.1667, 0.1667, 0.2389], ["N", 0.3333, 0.5, 0.2389], ["N", 0.5, 0.8333, 0.2389], ["N", 0.5, 0.3333, 0.2389], ["N", 0.6667, 0.6667, 0.2389], ["N", 0.8333, 1.0, 0.2389], ["N", 0.6667, 0.1667, 0.2389], ["N", 0.8333, 0.5, 0.2389], ["N", 0.0, 0.8333, 0.2389], ["N", 1.0, 0.3333, 0.2389], ["H", 0.3333, 1.0, 0.261], ["H", 0.1667, 0.1667, 0.261], ["H", 0.3333, 0.5, 0.261], ["H", 0.5, 0.8333, 0.261], ["H", 0.6667, 0.6667, 0.261], ["H", 0.6667, 0.1667, 0.261], ["H", 0.8333, 0.5, 0.261], ["H", 0.0, 0.8333, 0.261], ["H", 1.0, 0.3333, 0.261], ["O", 0.3315, 0.3362, 0.6903], ["O", 0.4307, 0.3174, 0.8194], ["O", 0.4739, 0.4651, 0.6475], ["O", 0.6113, 0.7866, 0.9581], ["Al", 0.5632, 0.8896, 0.9349], ["O", 0.789, 0.6178, 0.6471], ["O", 0.3141, 0.1832, 0.9625], ["O", 0.2945, 0.7648, 0.8511], ["O", 0.689, 0.5315, 0.7964], ["O", 0.2745, 0.3276, 0.8745], ["O", 0.5699, 0.0159, 0.96], ["P", 0.0721, 0.965, 0.771], ["Al", 0.5329, 0.8942, 0.729], ["O", 0.6422, 0.6699, 0.9154], ["Al", 0.8293, 0.1056, 0.713], ["O", 0.1857, 0.8657, 0.6437], ["Al", 0.7091, 0.165, 0.9406], ["P", 0.7083, 0.1756, 0.6598], ["O", 0.4381, 0.5563, 0.7936], ["Al", 0.0515, 0.3608, 0.9444], ["O", 0.7392, 0.6781, 0.7499], ["Al", 0.168, 0.7163, 0.6583], ["O", 0.6393, 0.2586, 0.8478], ["O", 0.7086, 0.439, 0.7493], ["Al", 0.7286, 0.9946, 0.8796], ["O", 0.9388, 0.0707, 0.6915], ["O", 0.7171, 0.1889, 0.8032], ["O", 0.1572, 0.6361, 0.7477], ["O", 0.319, 0.5665, 0.8798], ["O", 0.9154, 0.6189, 0.7743], ["O", 0.5323, 0.6371, 0.6982], ["O", 0.004, 0.27, 0.7947], ["O", 0.5646, 0.0663, 0.6479], ["O", 0.552, 0.5205, 0.8544], ["O", 0.6779, 0.2413, 0.9092], ["O", 0.138, 0.3786, 0.911], ["O", 0.1778, 0.7709, 0.804], ["Al", 0.5741, 0.2497, 0.8821], ["P", 0.9286, 0.8976, 0.8685], ["O", 0.4046, 0.7954, 0.916], ["O", 0.8348, 0.7362, 0.871], ["Al", 0.5307, 0.7468, 0.789], ["O", 0.7529, 0.9759, 0.788], ["O", 0.4327, 0.1771, 0.7651], ["Al", 0.5653, 0.548, 0.8161], ["O", 0.7704, 0.1312, 0.8537], ["O", 0.5789, 0.8427, 0.8703], ["O", 0.4633, 0.4494, 0.7374], ["O", 0.208, 0.3368, 0.6457], ["Al", 0.2388, 0.0588, 0.8941], ["P", 0.9828, 0.5923, 0.9348], ["O", 0.1461, 0.4921, 0.9721], ["O", 0.1771, 0.1448, 0.9173], ["O", 0.1014, 0.8632, 0.7511], ["O", 0.8732, 0.2187, 0.959], ["P", 0.6487, 0.6696, 0.9482], ["Al", 0.3538, 0.4412, 0.766], ["Al", 0.3469, 0.4776, 0.7118], ["Al", 0.6738, 0.5973, 0.8835], ["Al", 0.3339, 0.1967, 0.7924], ["Al", 0.8263, 0.1521, 0.7812], ["Al", 0.6666, 0.7555, 0.7261], ["O", 0.5925, 0.7409, 0.6486], ["O", 0.9346, 0.8679, 0.7853], ["O", 0.2878, 0.8116, 0.969], ["Al", 0.5911, 0.4122, 0.7216], ["O", 0.7974, 0.8015, 0.6913], ["O", 0.8899, 0.3792, 0.8335], ["O", 0.214, 0.4058, 0.7412], ["O", 0.6866, 0.5074, 0.6914], ["O", 0.8714, 0.9692, 0.8881], ["Al", 0.4346, 0.7121, 0.6755], ["O", 0.2698, 0.5681, 0.6957], ["O", 0.3068, 0.9821, 0.9153], ["O", 0.7257, 0.3253, 0.6513], ["O", 0.9191, 0.9436, 0.8378], ["O", 0.3136, 0.6947, 0.6465], ["Al", 0.815, 0.8852, 0.8071], ["Al", 0.088, 0.2494, 0.7608], ["Al", 0.6611, 0.6363, 0.67], ["O", 0.2447, 0.2811, 0.7816], ["O", 0.9368, 0.938, 0.6477], ["O", 0.7319, 0.1655, 0.692], ["Al", 0.276, 0.8316, 0.9311], ["O", 0.3233, 0.0196, 0.7212], ["P", 0.2043, 0.4136, 0.8813], ["O", 0.064, 0.0734, 0.7521], ["O", 0.4119, 0.7893, 0.804], ["O", 0.0524, 0.009, 0.9617], ["O", 0.1911, 0.5609, 0.8151], ["P", 0.2692, 0.7215, 0.819], ["O", 0.7911, 0.7154, 0.9615], ["O", 0.111, 0.6996, 0.9188], ["O", 0.1873, 0.0264, 0.7939], ["O", 0.0574, 0.9327, 0.6937], ["O", 0.6822, 0.3159, 0.9593], ["O", 0.6533, 0.7385, 0.8133], ["P", 0.3344, 0.3305, 0.6577], ["O", 0.6988, 0.0253, 0.916], ["P", 0.7547, 0.2378, 0.8346], ["O", 0.9563, 0.4433, 0.9305], ["Al", 0.1193, 0.5779, 0.7123], ["O", 0.1592, 0.7437, 0.6955], ["Al", 0.4123, 0.3371, 0.8558], ["O", 0.0816, 0.9448, 0.8752], ["O", 0.4627, 0.8532, 0.6957], ["Al", 0.051, 0.395, 0.8233], ["P", 0.9338, 0.9374, 0.6808], ["O", 0.9451, 0.4886, 0.6993], ["O", 0.9894, 0.6274, 0.9673], ["O", 0.827, 0.1661, 0.6447], ["O", 0.3363, 0.2001, 0.6473], ["Al", 0.4046, 0.7487, 0.8777], ["Al", 0.8421, 0.5055, 0.672], ["O", 0.3963, 0.1854, 0.8747], ["P", 0.7645, 0.5704, 0.7673], ["O", 0.1404, 0.2658, 0.9598], ["Al", 0.0932, 0.7089, 0.7703], ["O", 0.0924, 0.371, 0.8583], ["O", 0.5347, 0.0395, 0.7452], ["O", 0.7103, 0.9365, 0.7238], ["O", 0.0054, 0.5664, 0.646], ["O", 0.9073, 0.1965, 0.7455], ["O", 0.5239, 0.7514, 0.7508], ["O", 0.6188, 0.422, 0.8965], ["Al", 0.1626, 0.8855, 0.7122], ["O", 0.5375, 0.2367, 0.7156], ["Al", 0.713, 0.4025, 0.926], ["O", 0.8474, 0.5782, 0.922], ["P", 0.1716, 0.1473, 0.9497], ["P", 0.4572, 0.1185, 0.737], ["O", 0.5362, 0.5284, 0.9604]]}, "definitions": "The barrier for holes is the channel's valence edge less the insulator's, and that for electrons is the insulator's conduction edge less the channel's. By our own rule, the glass's valence edge passes over one filled level for every 20 anions, which in oxides usually puts it 0.2 to 0.7 eV under the highest, and with nitrogen can put it further. Its conduction edge passes over up to as many empty levels that are spread over fewer than ten atoms.", "notes_on_the_results": {"known_limit": "Against 12 measured cases on GaN and SiC, ten of this method's conduction edges were within about 0.8 eV, as often high as low. MgO's was about 3 eV too low, and that of an oxide of Al and Ti 1.5 eV too high. So a change in the barrier for electrons between insulators was no better than predicting none. "}, "run_times": ["r²SCAN and HSE06 on the channel's crystal (4 atoms): 11 s on 16 vCPUs (Intel Xeon).", "melt, quench and vibrations of the glass with PET-MAD, 6 runs (112 atoms): 2,508 to 2,716 s each on 4 vCPUs (AMD EPYC).", "r²SCAN relaxation of the glass in the DFT code, 6 runs (112 atoms): 93 to 296 s each on 16 vCPUs (AMD EPYC, Intel Xeon).", "levels of the glass in the DFT code, once with HSE06 and twice with dielectric-dependent PBE0, 6 runs (112 atoms): 156 to 320 s each on 16 vCPUs (AMD EPYC).", "melt and quench of the insulator on the channel with PET-MAD, 10 runs (300 atoms): 800 to 1,832 s each on 16 vCPUs (AMD EPYC, Intel Xeon).", "r²SCAN relaxation of the stack in the DFT code, 10 runs (390 atoms): 252 to 470 s each on 16 vCPUs (AMD EPYC, Intel Xeon)."]}